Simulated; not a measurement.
{"formula": "Rb4LiI5", "space_group": "R-3m", "property": "relaxed structure and formation energy", "method": {"name": "r²SCAN+rVV10", "program": "our DFT code"}, "notes": ["A learned potential took the relaxation's first steps, and DFT finished it. No distortion of lower symmetry was looked for, except any that an order of spins or orbitals brings, so the crystal may be unstable against one.", "The values with spin–orbit coupling rest on a further run, with no atom moved. All the others leave it out. In our tests on six compounds, our DFT code and VASP differed by 0.01 eV per atom on average in the coupling's effect on the formation energy.", "The hull is built from a list of measured and predicted phases of these elements, in the same method. Most of those were relaxed by a learned potential and then loosely by DFT, which in a few left the potential's cell as it was.", "A label such as Rb1 counts that element's sites, in the structure's order.", "The formation energy is relative to bcc Rb, bcc Li and solid I₂.", "Our list of phases has no other structure of this formula, so none was compared.", "The gap of a halide in r²SCAN+rVV10 is typically 25 to 35% too narrow, by our tests.", "With spin–orbit coupling a gap in r²SCAN+rVV10 is usually too narrow, so it needn't be nearer the real one than the gap without."], "structure": {"cell": {"a": 4.908, "c": 63.019}, "sites": [["Rb", "6c", 0, 0, 0.2022], ["Rb", "6c", 0, 0, 0.3935], ["Li", "3a", 0, 0, 0], ["I", "3b", 0, 0, 0.5], ["I", "6c", 0, 0, 0.0956], ["I", "6c", 0, 0, 0.3089]], "relaxed_in": "r²SCAN+rVV10", "before_relaxation": {"source": "a calculated one from the Alexandria database", "space_group": "R-3m", "cell": {"a": 5.045, "c": 63.59}, "sites": [["Rb", "6c", 0, 0, 0.2022], ["Rb", "6c", 0, 0, 0.3937], ["Li", "3a", 0, 0, 0], ["I", "3b", 0, 0, 0.5], ["I", "6c", 0, 0, 0.0953], ["I", "6c", 0, 0, 0.3095]]}}, "values": {"formation_energy_eV_per_atom": -1.607, "energy_above_hull_meV_per_atom": 42, "cohesive_energy_eV_per_atom": 2.83, "band_gap_eV": 4.26, "gap_is_direct": false, "least_direct_gap_eV": 4.28, "density_g_per_cm3": 3.73, "volume_Å3_per_atom": 43.82, "magnetic_order": "none", "formation_energy_with_spin_orbit_eV_per_atom": -1.593, "band_gap_with_spin_orbit_eV": 4.0, "least_direct_gap_with_spin_orbit_eV": 4.0, "dimensions_of_bonding": 3, "is_polar": false, "nearest_neighbours_Å": {"Li–I": 3.23, "Rb–I": 3.61}, "neighbours": {"Rb1": "6 I at 3.61 Å [RbI₆ octahedron, angles 86 to 94°]", "Rb2": "6 I (3 at 3.61 and 3 at 3.62 Å) [RbI₆ octahedron, angles 85 to 94°]", "Li": "6 I at 3.23 Å [LiI₆ octahedron, angles 81 to 99°]", "I1": "6 Rb at 3.61 Å", "I2": "6 Rb at 3.61 Å", "I3": "3 Li at 3.23 Å and 3 Rb at 3.62 Å"}, "lowest_mixture_of_other_formulas": [{"formula": "Rb2LiI3", "space_group": "Pnma", "share_of_atoms": 0.6, "formation_energy_eV_per_atom": -1.609, "structure_is_from": "Alexandria"}, {"formula": "RbI", "space_group": "Fm-3m", "share_of_atoms": 0.4, "formation_energy_eV_per_atom": -1.71, "structure_is_from": "the Materials Project"}], "energy_above_that_mixture_meV_per_atom": 42}, "notes_on_the_results": {"notes": ["Through its 6 I, Li shares edges with 6 Li. That count leaves out Rb.", "No moments survive from a start with parallel spins.", "The band gap is indirect, from a point near k = (0.08, 0.08, 0) to Γ. At their nearest, the two edges' k-points lie 0.20 Å⁻¹ apart. The least direct gap lies at Γ. Here k is in the reciprocal axes of the conventional cell."], "on_the_method": {"known_error": "On compounds with a large volume per atom in our tests, it missed measured formation enthalpies by 0.06 eV per atom and volumes by 1.7% on average. Its competing phases and elements may have used any of our builds. Put on one zero, their energies agreed within 0.13 meV per atom in nine of ten, but about one magnetic run in fifty ended in another state."}}, "run_times": {"relaxation_and_ground_state": ["The learned potential PET-MAD, first guess at the structure, which DFT may not use (10 atoms): 19 s on 4 vCPUs (Intel Xeon).", "Our DFT code, r²SCAN+rVV10 single point, 2 runs (10 atoms): 11 s (16 k-points) and 20 s (25 k-points, spin-polarised) on 4 vCPUs (Intel Xeon).", "Our DFT code, r²SCAN+rVV10 relaxation (10 atoms, 25 k-points, 5 steps): 10 s on 4 vCPUs (AMD EPYC).", "Our DFT code, r²SCAN+rVV10 relaxation (10 atoms, 121 k-points, 2 steps): 11 s on 16 vCPUs (Intel Xeon).", "Our DFT code, r²SCAN+rVV10 single point with band energies (10 atoms, 25 k-points, bands at 40 k-points): 10 s on 16 vCPUs (Intel Xeon).", "Our DFT code, r²SCAN+rVV10 single point with band energies (10 atoms, 25 k-points, bands at 14 k-points): 10 s on 4 vCPUs (AMD EPYC).", "Our DFT code, r²SCAN+rVV10+SOC single point with band energies, 2 runs (10 atoms, 16 k-points): 14 s (bands at 9 k-points) and 15 s (with a search for the band edges over many further k-points) on 16 vCPUs (Intel Xeon).", "Together these used 18 vCPU-minutes."]}}